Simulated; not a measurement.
{"material": "LaPd", "structure_type": "space group Cmcm", "space_group": "Cmcm (63)", "method": "Plane-wave PAW DFT, on a perfect, fully ordered crystal. r²SCAN, PBEsol and RPBE each relaxed it at 0 K within its space group, and searched its primitive cell for a lower electronic or magnetic state. Each keeps its own lattice. The main method is r²SCAN, whose lattice and moments any further method takes, with no such search. Spin–orbit coupling is left out unless it's named. The linearised Boltzmann equation was solved with harmonic phonons and their couplings from density-functional perturbation theory. It leaves out thermal expansion, anharmonicity, defects, and scattering by other electrons or by spins. A mean resistivity is that of the mean conductivity. A mean free path is the Fermi surface's ρλ over the resistivity, unless it's weighted by the current.", "lab_check": "This method missed its lab check. At room temperature the main method differed from the measured phonon-limited resistivities of 10 compounds by a factor of 1.6 on average (7 too low). Studies of one compound can differ by 70%. It differed from 16 less certain values, most of which include defects' resistance, by a factor of 1.9 on average (15 too low).", "conventional_cell_by_method": {"r²SCAN": {"a_A": 3.9721, "b_A": 11.115, "c_A": 4.6434}, "PBEsol": {"a_A": 3.9194, "b_A": 10.9363, "c_A": 4.5794}, "RPBE": {"a_A": 4.0255, "b_A": 11.2743, "c_A": 4.7256}}, "primitive_cell_in_r²SCAN": {"vectors_A": [[1.986, -5.5575, 0.0], [1.986, 5.5575, 0.0], [0.0, 0.0, 4.6434]], "fractional_sites": [["La", 0.8655, 0.1345, 0.25], ["La", 0.1345, 0.8655, 0.75], ["Pd", 0.5879, 0.4121, 0.25], ["Pd", 0.4121, 0.5879, 0.75]]}, "by_method": {"r²SCAN": {"resistivity_uohm_cm": {"295 K": {"along a": 23.6, "along b": 30.5, "along c": 17.3, "mean": 22.5}, "373 K": {"along a": 30.0, "along b": 38.7, "along c": 22.0, "mean": 28.7}, "673 K": {"along a": 55.4, "along b": 70.4, "along c": 40.8, "mean": 52.9}}, "at_295_K": {"mean_free_path_nm": {"along a": 5.51, "along b": 5.47, "along c": 5.37}, "current_weighted_mean_free_path_nm": {"along a": 5.9, "along b": 5.67, "along c": 5.56}}, "on_the_0_K_Fermi_surface": {"electron_phonon_coupling": 0.455, "transport_coupling": {"along a": 0.458, "along b": 0.449, "along c": 0.443}, "log_mean_phonon_meV": 8.01, "squared_plasma_energy_eV2": {"along a": 22.6, "along b": 17.2, "along c": 30.1}}}, "PBEsol": {"resistivity_uohm_cm": {"295 K": {"along a": 21.1, "along b": 26.4, "along c": 15.8, "mean": 20.2}, "373 K": {"along a": 26.8, "along b": 33.5, "along c": 20.1, "mean": 25.7}, "673 K": {"along a": 49.6, "along b": 61.2, "along c": 37.2, "mean": 47.3}}, "at_295_K": {"mean_free_path_nm": {"along a": 6.09, "along b": 6.1, "along c": 5.83}, "current_weighted_mean_free_path_nm": {"along a": 6.49, "along b": 6.35, "along c": 6.04}}, "on_the_0_K_Fermi_surface": {"electron_phonon_coupling": 0.405, "transport_coupling": {"along a": 0.406, "along b": 0.393, "along c": 0.393}, "log_mean_phonon_meV": 8.28, "squared_plasma_energy_eV2": {"along a": 22.6, "along b": 17.4, "along c": 29.2}}}, "RPBE": {"resistivity_uohm_cm": {"295 K": {"along a": 21.4, "along b": 26.6, "along c": 15.4, "mean": 20.1}, "373 K": {"along a": 27.3, "along b": 33.9, "along c": 19.6, "mean": 25.6}, "673 K": {"along a": 50.9, "along b": 63.0, "along c": 36.6, "mean": 47.8}}, "at_295_K": {"mean_free_path_nm": {"along a": 6.44, "along b": 6.67, "along c": 6.3}, "current_weighted_mean_free_path_nm": {"along a": 6.9, "along b": 6.9, "along c": 6.48}}, "on_the_0_K_Fermi_surface": {"electron_phonon_coupling": 0.359, "transport_coupling": {"along a": 0.358, "along b": 0.346, "along c": 0.349}, "log_mean_phonon_meV": 8.05, "squared_plasma_energy_eV2": {"along a": 19.6, "along b": 15.4, "along c": 26.7}}}, "r²SCAN with spin–orbit coupling": {"resistivity_uohm_cm": {"295 K": {"along a": 24.0, "along b": 31.4, "along c": 17.6, "mean": 23.0}, "373 K": {"along a": 30.6, "along b": 39.8, "along c": 22.4, "mean": 29.3}, "673 K": {"along a": 56.5, "along b": 72.5, "along c": 41.4, "mean": 53.9}}, "at_295_K": {"mean_free_path_nm": {"along a": 5.44, "along b": 5.4, "along c": 5.31}, "current_weighted_mean_free_path_nm": {"along a": 5.82, "along b": 5.6, "along c": 5.51}}, "on_the_0_K_Fermi_surface": {"electron_phonon_coupling": 0.455, "transport_coupling": {"along a": 0.46, "along b": 0.449, "along c": 0.444}, "log_mean_phonon_meV": 8.04, "squared_plasma_energy_eV2": {"along a": 22.3, "along b": 16.6, "along c": 29.7}}}}, "mean_resistivity_at_295_K": {"range_across_methods_as_percent_of_their_mean": 14.0, "over_copper's_in_the_same_functional": {"r²SCAN": 13.6, "PBEsol": 12.4, "RPBE": 10.8, "r²SCAN with spin–orbit coupling": 13.9}}, "convergence_in_r²SCAN_at_295_K": {"meshes": {"electrons": [16, 16, 12], "phonons": [4, 4, 3], "scattering": [16, 16, 12]}, "compared_with": "only a scattering mesh of half the divisions", "largest_change_of_the_resistivity_along_an_axis_percent": -0.2}, "run_times": ["r²SCAN relaxation of the crystal, with a search for lower electronic states, in the DFT code (4 atoms): 101 s on 32 vCPUs (AMD EPYC).", "PBEsol relaxation of the crystal, with a search for lower electronic states, in the DFT code (4 atoms): 119 s on 32 vCPUs (AMD EPYC 9755).", "RPBE relaxation of the crystal, with a search for lower electronic states, in the DFT code (4 atoms): 140 s on 32 vCPUs (Intel Xeon).", "r²SCAN phonons and phonon-limited resistivity, in the DFT code, 2 runs (4 atoms): 1,015 to 1,417 s each on 32 vCPUs (AMD EPYC, AMD EPYC 9755).", "PBEsol phonons and phonon-limited resistivity, in the DFT code, 2 runs (4 atoms): 969 to 1,353 s each on 32 vCPUs (AMD EPYC 9755).", "RPBE phonons and phonon-limited resistivity, in the DFT code (4 atoms): 131 s on one H100.", "r²SCAN with spin–orbit coupling phonons and phonon-limited resistivity, in the DFT code (4 atoms): 397 s on one H100.", "RPBE phonons and phonon-limited resistivity, in the DFT code (4 atoms): 1,193 s on 32 vCPUs (AMD EPYC 9755).", "r²SCAN with spin–orbit coupling phonons and phonon-limited resistivity, in the DFT code (4 atoms): 14,668 s on 32 vCPUs (AMD EPYC 9755)."]}